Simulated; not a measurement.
{"formula": "ZrPd7Au4", "space_group": "P-1", "property": "orbital make-up of the electronic states", "method": {"name": "r²SCAN, with Löwdin's projections of the states", "program": "our DFT code", "known_error": "In our tests on 61 crystals, our DFT code and VASP agreed within 0.05 eV on a centre and 1 point on a share nine times in ten, but another choice of orbitals often changes a share by 10 to 60% of itself, and typically moves a centre by 0.1 eV, or by 0.3 for an early metal's d and 0.7 for a metal's p."}, "notes": ["Our DFT code projects the states on free atoms' orbitals, made orthogonal by Löwdin's method, and our own script averages over energy, so counts and shares are approximate.", "A shell's centre is the mean energy of the middle 80% of its filled states, over all its element's atoms, and its marks are the means around their 10% and 90% points. Its count includes its share of the bonds, so a formally empty shell has one too.", "Energies are from the Fermi level, and states are counted down to −12 eV, or −17 for Zr 4d. A shell may have gaps between its marks, so its centre is a mean and needn't be a level. Weight in a distant band can pull a mark far out, and the centre too.", "Densities of states are of both spins, and are converged to about 5%, except beside narrow peaks and in dips. Those at the Fermi level are averaged over about 0.1 eV, so beside a steep edge they take in its tail.", "The rest of the states lies in shells that aren't named, such as most elements' outer s, or in no orbital, as between the atoms. Most metals' empty p shells aren't projected on, so their neighbours' counts and shares take in part of that weight.", "These states are calculated without spin–orbit coupling, which would split Au 5d."], "structure": {"cell": {"a": 4.909, "b": 5.689, "c": 7.514, "alpha": 77.86, "beta": 71.14, "gamma": 89.6}, "sites": [["Zr", "1a", 0, 0, 0], ["Pd", "1c", 0, 0.5, 0], ["Pd", "2i", 0.1675, 0.9213, 0.3267], ["Pd", "2i", 0.3269, 0.3248, 0.6756], ["Pd", "2i", 0.4972, 0.7507, 0.0009], ["Au", "2i", 0.1666, 0.4213, 0.3318], ["Au", "2i", 0.3364, 0.8285, 0.6659]], "relaxed_in": "r²SCAN", "starting_structure": "a calculated one from the Alexandria database"}, "values": {"filled_shells": {"Zr 4d": {"electrons_per_atom": 2.7, "centre_eV": -3.45, "lower_mark_eV": -5.5, "upper_mark_eV": -1.1}, "Pd 4d": {"electrons_per_atom": 9.4, "centre_eV": -2.63, "lower_mark_eV": -4.9, "upper_mark_eV": -0.9}, "Au 5d": {"electrons_per_atom": 9.7, "centre_eV": -4.38, "lower_mark_eV": -5.9, "upper_mark_eV": -1.9}}, "states_at_the_fermi_level_per_eV_per_atom": 0.36, "mean_states_per_eV_per_atom_in_ranges_from_the_fermi_level": {"−1.5 to 0 eV": 1.08, "−0.3 to 0 eV": 0.35, "0 to 0.3 eV": 0.4, "0 to 1.5 eV": 0.4}, "shares_at_the_fermi_level_percent": {"Pd 4d": 43, "Zr 4d": 11, "Au 5d": 10, "the rest": 36}, "states_at_the_fermi_level_per_eV_per_atom_of_its_element": {"Zr 4d": 0.46, "Pd 4d": 0.26, "Au 5d": 0.11}}, "ground_state": {"method": "r²SCAN", "program": "our DFT code", "energy_above_hull_meV_per_atom": 22, "magnetic_order": "none"}, "notes_on_the_results": {"notes": ["Within 1.5 eV of the Fermi level the density of states, per eV and atom and averaged over about 0.1 eV, is highest (1.76) at −0.90 eV. Within 1.5 eV of the Fermi level it is lowest (0.34) at −0.10 eV."]}, "run_times": {"this_property": ["Our DFT code, r²SCAN single point with density of states (12 atoms, 280 k-points, 1,680-point k-mesh for the density of states): 98 s on 16 vCPUs (AMD EPYC)."]}}